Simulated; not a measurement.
{"formula": "KSmSe4", "space_group": "P4/nbm", "property": "relaxed structure and formation energy", "method": {"name": "r²SCAN+rVV10", "program": "our DFT code"}, "notes": ["A learned potential took the relaxation's first steps, and DFT finished it. No distortion of lower symmetry was looked for, except any that an order of spins or orbitals brings, so the crystal may be unstable against one.", "The hull is built from a list of measured and predicted phases of these elements, in the same method. Most of those were relaxed by a learned potential and then loosely by DFT, which in a few left the potential's cell as it was.", "The formation energy is relative to bcc K, rhombohedral Sm and trigonal Se.", "Our list of phases has no other structure of this formula, so none was compared.", "Sm is calculated as trivalent, with its 4f electrons held in the core, so their moment and levels are left out. Its PAW file is pslibrary's, regenerated with an added f projector that was set by agreement with VASP.", "Holding 4f in the core leaves false steps in formation energy from one lanthanide to the next. The energy above the hull mostly cancels these steps. A frozen 4f shell overstates the lanthanides' contraction. In our r²SCAN tests against measured cells, insulators' volumes were typically 2% too large with Pr or Nd and 1 to 2% too small with Dy to Tm, against 0.5% too large with Y, La or Lu. Sm's empty 4f level may really lie below the conduction band, and narrow the gap."], "caution": "Some of these results are doubtful; see the notes after them.", "structure": {"origin_choice": 2, "cell": {"a": 6.296, "c": 8.2}, "sites": [["K", "2a", 0.25, 0.25, 0], ["Sm", "2b", 0.25, 0.25, 0.5], ["Se", "8m", 0.1154, 0.8846, 0.2857]], "relaxed_in": "r²SCAN+rVV10", "before_relaxation": {"source": "a guess, made by putting other elements into another crystal's structure, and relaxing or resizing it with learned potentials", "space_group": "P4/nbm", "origin_choice": 2, "cell": {"a": 6.358, "c": 8.262}, "sites": [["K", "2a", 0.25, 0.25, 0], ["Sm", "2b", 0.25, 0.25, 0.5], ["Se", "8m", 0.115, 0.885, 0.2894]]}}, "values": {"formation_energy_eV_per_atom": -1.381, "energy_above_hull_meV_per_atom": 0, "band_gap_eV": 0.79, "gap_is_direct": false, "least_direct_gap_eV": 1.68, "density_g_per_cm3": 5.16, "volume_Å3_per_atom": 27.09, "magnetic_order_without_4f_moments": "none", "dimensions_of_bonding": 3, "is_polar": false, "nearest_neighbours_Å": {"Se–Se": 2.4, "Sm–Se": 3.02, "K–Se": 3.39}, "neighbours": {"K": "8 Se at 3.39 Å", "Sm": "8 Se at 3.02 Å [SmSe₈ square antiprism]", "Se": "1 Se at 2.40 Å, 2 Sm at 3.02 Å and 2 K at 3.39 Å"}, "lowest_mixture_of_other_formulas": [{"formula": "KSmSe2", "space_group": "R-3m", "share_of_atoms": 0.667, "formation_energy_eV_per_atom": -2.05, "structure_is_from": "the Materials Project"}, {"formula": "Se", "share_of_atoms": 0.333}], "energy_above_that_mixture_meV_per_atom": -15}, "notes_on_the_results": {"notes": ["Through its 8 Se, Sm shares edges with 4 Sm. That count leaves out K.", "The relaxed crystal is itself among the listed phases, one built by analogy with a form of KCeSe₄.", "No moments survive from a start with parallel spins.", "The band gap is indirect, from Γ to a point near k = (0.28, 0.28, 0.01). The least direct gap lies at Γ. Here k is in the reciprocal axes of the conventional cell.", "At its size, the gap in r²SCAN+rVV10 is typically 20 to 40% too narrow, by our tests, and can be under half the real one."], "on_the_method": {"known_error": "On compounds with a large volume per atom in our tests, it missed measured formation enthalpies by 0.06 eV per atom and volumes by 1.7% on average. Its competing phases and elements may have used any of our builds. Put on one zero, their energies agreed within 0.13 meV per atom in nine of ten, but about one magnetic run in fifty ended in another state."}}, "run_times": {"relaxation_and_ground_state": ["The learned potential PET-OMat, first guess at the structure, which DFT may not use (12 atoms): 10 s on 4 vCPUs (Intel Xeon).", "Our DFT code, r²SCAN+rVV10 single point, 3 runs (12 atoms): from 19 s (108 k-points) to 35 s (36 k-points, spin-polarised) on 4 vCPUs (Intel Xeon), summing to 84 s.", "Our DFT code, r²SCAN+rVV10 relaxation (12 atoms, 64 k-points, 6 steps): 13 s on 16 vCPUs (Intel Xeon).", "Our DFT code, r²SCAN+rVV10 single point with band energies (12 atoms, 64 k-points, bands at 62 k-points): 22 s on 16 vCPUs (Intel Xeon).", "Our DFT code, r²SCAN+rVV10 single point with band energies, 2 runs (12 atoms, 64 k-points): 20 s (bands at 11 k-points) and 22 s (bands at 14 k-points) on 4 vCPUs (Intel Xeon).", "Together these used 18 vCPU-minutes."]}}